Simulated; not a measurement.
{"formula": "MnAu4Zn5", "space_group": "P4/mmm", "property": "altermagnetism and spin splitting", "method": {"name": "r²SCAN", "program": "dft", "known_error": "Its classing of a given order agreed with a second analysis for all 137 antiferromagnets in our tests, so it is as sure as the calculated order and structure."}, "notes": ["In the calculated order, spins are opposed in all of the Mn–Mn pairs at 3.22 Å and in none at 4.55 Å. The real crystal's pattern can be another.", "The values leave out spin–orbit coupling.", "The remaining notes are on the crystal's structure and ground state.", "r²SCAN can give a metal moments that are too large, or that the real one lacks, and can choose the wrong order."], "values": {"is_altermagnet": false, "largest_spin_moment_within_a_sphere_μB": 3.96}, "structure": {"cell": {"a": 3.218, "c": 14.863}, "sites": [["Mn", "1a", 0, 0, 0], ["Au", "2g", 0, 0, 0.1923], ["Au", "2g", 0, 0, 0.3969], ["Zn", "1d", 0.5, 0.5, 0.5], ["Zn", "2h", 0.5, 0.5, 0.096], ["Zn", "2h", 0.5, 0.5, 0.2968]], "relaxed_in": "r²SCAN", "starting_structure": "a calculated one from the Alexandria database"}, "ground_state": {"method": "r²SCAN", "program": "dft", "energy_above_hull_meV_per_atom": 36, "magnetic_order": "antiferromagnetic"}, "notes_on_the_results": {"notes": ["It isn't an altermagnet, since a translation takes one spin's atoms to the other's, which makes the two spins' bands the same at every k-point. None of the orders that were searched is one."]}}